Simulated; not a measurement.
{"formula": "CaF2", "space_group": "Pnma", "property": "Seebeck coefficient against doping and temperature", "of": {"carriers": "holes"}, "method": {"name": "Boltzmann equation at a constant relaxation time, on r²SCAN's bands with spin–orbit coupling", "program": "The DFT code and BoltzTraP2 26.3.1"}, "notes": ["BoltzTraP2 interpolated the bands from 113 k-points that symmetry leaves distinct, and misses further points near the edges by about 2 meV.", "Each mass is that of one parabolic band with as many holes and the same conductivity or Seebeck coefficient.", "The values without an axis are for grains of all orientations side by side.", "While one sign of carrier conducts, the coefficient depends on how the relaxation time changes with energy, and not on its length. The second set of values has scattering in proportion to the density of states, which in doped crystals missed measurements by more, nearly always falling short, and sometimes had the wrong sign.", "Doping only moves the Fermi level in the static crystal's bands, which is crude at 10²¹ per cm³. Phonon drag and polarons are left out, and whether the crystal can be so doped or so heated isn't calculated.", "The remaining notes are on the crystal's structure and ground state.", "A real form can lie above another if it is made at high pressure or temperature. DFT can also misrank two forms, as r²SCAN puts rutile above anatase, and hcp Co above bcc.", "The gap of a halide in r²SCAN is typically 25 to 35% too narrow, by our tests."], "caution": "Some of these results are doubtful; see the notes after them.", "structure": {"cell": {"a": 5.927, "b": 3.563, "c": 6.972}, "sites": [["Ca", "4c", 0.2492, 0.25, 0.111], ["F", "4c", 0.3573, 0.25, 0.426], ["F", "4c", 0.479, 0.25, 0.8355]], "relaxed_in": "r²SCAN", "starting_structure": "a calculated one from the Materials Project"}, "values": {"net_doping_per_cm3": [1e+18, 1e+19, 1e+20, 1e+21], "seebeck_coefficient_microvolt_per_K": {"300 K": [758, 560, 368, 204], "600 K": [874, 675, 477, 283], "900 K": [920, 722, 524, 326]}, "seebeck_coefficient_with_scattering_by_density_of_states_microvolt_per_K": {"300 K": [624, 427, 235, 87], "600 K": [769, 571, 374, 188], "900 K": [844, 646, 448, 254]}, "seebeck_coefficient_by_axis_microvolt_per_K": {"a": {"300 K": [789, 591, 396, 218], "600 K": [882, 684, 486, 290], "900 K": [931, 732, 534, 337]}, "b": {"300 K": [787, 589, 395, 226], "600 K": [888, 690, 492, 296], "900 K": [924, 726, 528, 329]}, "c": {"300 K": [722, 525, 333, 176], "600 K": [851, 653, 455, 264], "900 K": [907, 708, 510, 314]}}, "conductivity_over_relaxation_time_1e18_per_ohm_m_s": {"300 K": [0.0053, 0.053, 0.52, 4.8], "600 K": [0.0037, 0.037, 0.36, 3.5], "900 K": [0.0027, 0.027, 0.27, 2.6]}, "conductivity_over_relaxation_time_by_axis_1e18_per_ohm_m_s": {"a": {"300 K": [0.0035, 0.035, 0.35, 3.6], "600 K": [0.0028, 0.028, 0.28, 2.7], "900 K": [0.0021, 0.021, 0.21, 2.1]}, "b": {"300 K": [0.0052, 0.052, 0.52, 5.1], "600 K": [0.0043, 0.043, 0.43, 4.2], "900 K": [0.0033, 0.033, 0.33, 3.3]}, "c": {"300 K": [0.0072, 0.072, 0.69, 5.6], "600 K": [0.0039, 0.039, 0.38, 3.6], "900 K": [0.0026, 0.026, 0.26, 2.5]}}, "fermi_level_below_the_valence_band_top_eV": {"300 K": [-0.15, -0.09, -0.03, 0.04], "600 K": [-0.39, -0.27, -0.15, -0.03], "900 K": [-0.65, -0.47, -0.29, -0.11]}, "conductivity_mass_in_electron_masses": {"300 K": [5.3, 5.3, 5.4, 5.9], "600 K": [7.7, 7.7, 7.7, 8.0], "900 K": [10, 10, 11, 11]}, "seebeck_mass_in_electron_masses": {"300 K": [7.8, 7.8, 8.1, 10], "600 K": [9.5, 9.5, 9.5, 9.6], "900 K": [9.1, 9.1, 9.1, 9.0]}, "highest_power_factor_over_relaxation_time_1e10_W_per_m_K2_s": {"300 K": 20, "600 K": 28, "900 K": 28}, "doping_at_that_power_factor_per_cm3": {"300 K": 1e+21, "600 K": 1e+21, "900 K": 1e+21}, "seebeck_coefficient_at_that_power_factor_microvolt_per_K": {"300 K": 204, "600 K": 283, "900 K": 326}, "gap_of_these_bands_eV": 8.72}, "ground_state": {"method": "r²SCAN", "program": "dft", "energy_above_hull_meV_per_atom": 35, "magnetic_order": "none"}, "notes_on_the_results": {"notes": ["The holes are so heavy that they may hop rather than move in bands, which the calculation assumes.", "The bands have a gap of 8.72 eV, against a gap of 8.73 eV without spin–orbit coupling.", "Within 0.3 eV of their top, the valence bands have maxima at Γ (one valley), at Γ (one valley, 0.07 eV lower), at Γ (one valley, 0.12 eV lower), at a point near k = (0.5, 0.31, 0.12) (2 valleys, 0.12 eV lower) and further off at other points. Here k is in the reciprocal axes of the conventional cell. Valleys with a barrier of under 15 meV between them count as one.", "The highest power factor is sought among the dopings of 10¹⁷ to 10²¹ per cm³ that give the coefficient the carriers' own sign, and leave the Fermi level within 0.5 eV of the gap. At 300, 600 and 900 K it is still rising at one of those limits.", "The remaining notes are on the crystal's structure and ground state.", "The crystal lies 35 meV per atom above another structure of this formula, a measured one (COD 2300449) in space group Fm-3m."], "on_the_method": {"known_error": "In our only tests with gaps over 1 eV in r²SCAN, on three oxides and TiCoSb, whose gaps reach 2.2 eV, it fell short of all 14 measured coefficients, typically by a third."}}, "run_times": {"this_property": ["r²SCAN+SOC single point with band energies, 3 runs (12 atoms, 60 k-points): from 11 s (bands at 60 k-points) to 12 s (bands at 69 k-points) on 16 vCPUs (AMD EPYC), summing to 35 s.", "r²SCAN+SOC single point with band energies (12 atoms, 60 k-points, bands at 4 k-points): 13 s on 4 vCPUs (AMD EPYC).", "BoltzTraP2, band interpolation and Boltzmann transport (12 atoms, 20 bands, 113 irreducible k-points): 9 s on 4 vCPUs (AMD EPYC).", "BoltzTraP2, band interpolation and search for valleys (12 atoms, 20 bands, 113 irreducible k-points): 4 s on 4 vCPUs (AMD EPYC).", "Together these used 11 vCPU-minutes."]}}